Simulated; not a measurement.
{"formula": "Ti6CrSn2", "space_group": "P-62m", "property": "magnetic ground state among collinear orders", "method": {"name": "r²SCAN", "program": "dft", "known_error": "On metals of V to Ni other than oxides and halides in our tests, it told rightly whether a magnet has a net moment or is an antiferromagnet in 82 of 96, made strong magnets' net moments 14% too large on average, and gave moments to 13 of 22 that have no magnetic order. Its competing phases and elements may have used any of our builds. Put on one zero, their energies agreed within 0.13 meV per atom in nine of ten, but about one magnetic run in fifty ended in another state."}, "notes": ["The moments are spins alone, and a site's is that within a sphere whose radius is about 0.4 of its atom's shortest bond.", "A label such as Ti1 counts that element's sites, in the structure's order.", "The values with spin–orbit coupling rest on a further run, with no atom moved and the spins started along c. All the others leave it out.", "r²SCAN puts the magnetic metals Cr, Fe and Co too low in energy beside many of their compounds, so one that has been made can seem unstable, most of all where that element is among its competing phases.", "Plain r²SCAN's moments in the antiferromagnetic metals that we tested were about right where the measured ones are large, but 1 to 2 μB too high where those are about 2 μB or less. Plain r²SCAN also gives moments, small or large, to many metals that have no magnetic order."], "caution": "Some of these results are doubtful; see the notes after them.", "structure": {"cell": {"a": 7.643, "c": 3.206}, "sites": [["Ti", "3f", 0.3643, 0, 0], ["Ti", "3g", 0.7476, 0, 0.5], ["Cr", "1a", 0, 0, 0], ["Sn", "2d", "1/3", "2/3", 0.5]], "relaxed_in": "r²SCAN", "starting_structure": "a calculated one from the Alexandria database"}, "values": {"magnetic_order": "antiferromagnetic", "kind_of_order_is_decided_in_this_method": true, "net_moment_μB_per_formula_unit": 0.0, "site_moments_μB": {"Ti1": [0.84, -0.84, 0.67, -0.67], "Cr": [2.07, -2.07]}, "with_spin_orbit": {"sizes_of_spin_moments_μB": {"Ti": {"from": 0.0, "to": 0.84}, "Cr": 2.06}}, "without_it_on_the_same_k_points": {"sizes_of_spin_moments_μB": {"Ti": {"from": 0.0, "to": 0.84}, "Cr": 2.06}}, "list_of_orders": [{"order": "the ground state's order (spins opposed in all of the Cr–Ti1 pairs at 2.75 Å, all of the Ti1–Ti1 pairs at 3.22 Å and 2/3 at 4.19 Å)", "energy_meV_per_magnetic_atom": -116}, {"order": "spins opposed in all of the Cr–Ti1 pairs at 2.75 Å, all of the Ti1–Ti1 pairs at 3.22 Å and 1/3 at 4.19 Å (0.5 μB on Ti and 1.5 μB on Cr)", "energy_meV_per_magnetic_atom": -73}, {"order": "spins opposed in all of the Cr–Ti1 pairs at 2.75 Å, all of the Ti1–Ti1 pairs at 3.22 Å and none at 4.19 Å (0.4 μB on Ti and 1.4 μB on Cr)", "energy_meV_per_magnetic_atom": -38}, {"order": "no moments", "energy_meV_per_magnetic_atom": 0}]}, "ground_state": {"method": "r²SCAN", "program": "dft", "energy_above_hull_meV_per_atom": 86}, "notes_on_the_results": {"notes": ["By their coarse meshes of k-points, the list's energies can be several meV off.", "Spins are opposed in all of the Cr–Cr pairs at 3.21 Å. The spins form alternating (101) layers, 2.9 Å apart.", "This is the lowest state found from 13 collinear starts. The list's distances and energies, per Cr, are from rougher runs with fewer k-points, on the structure relaxed from parallel spins. With the two compared states relaxed and with the full k-points, this state lies 171 meV per Cr below the state without moments. The list leaves out further states, from −27 up.", "By our own fit to the orders' energies, the couplings compete. So a non-collinear order, which this search leaves out, may be lower.", "In its magnetic order, a distortion strains the crystal by up to 0.3% and shifts atoms by up to 0.03 Å, which is averaged out in the structure that is given."]}}